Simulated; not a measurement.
{"reaction": "Ru(hfac)3 + H2O → Ru(OH)(hfac)2 + Hhfac", "what": "Exchange of hfac in tris(hexafluoroacetylacetonato)ruthenium with H2O, in the gas", "ligands": {"hfac": "hexafluoroacetylacetonato", "OH": "hydroxo"}, "about": "Each species is calculated as one uncharged molecule in vacuum, in its lowest form found, whatever its form in a real solid, liquid or vapour. Molecules are chosen to fill series, and some have never been made.", "series": ["Exchange of hfac in M(hfac)3 with H2O, in the gas", "Exchange of X in RuX3 with H2O, in the gas"], "method": {"program": "The DFT code, in Gaussian basis sets, with all electrons and scalar relativity (X2C).", "structures": "Shapes, conformers and spins were searched with the learned potential OrbMol-v2. The lowest few of each spin were then relaxed in PBE0-D3(BJ), which also gave the harmonic vibrations. That used x2c-TZVPPall on C and H, and the energies' basis on other atoms.", "energies": "Single points on those structures, each with a search for lower electronic states, in x2c-TZVPPall (quadruple zeta from K on) with added diffuse functions, and with no counterpoise correction. Open shells are unrestricted, and so is a singlet where that lowers it. Each species has the spin that is lowest in ωB97M-V, which is the main method. ωB97M(2) is a double hybrid. Its second-order term can fail badly for a partly filled d shell, above all in the first row.", "thermal_terms": "An ideal gas at 1 bar, of rigid rotors with PBE0-D3(BJ)'s unscaled harmonic vibrations. The entropy of modes under about 100 cm⁻¹ is damped by Grimme's formula. Only one conformer counts, so entropies and free energies of floppy molecules are rough. All the methods share these terms, and the spin–orbit shift.", "charges_and_bond_orders": "Intrinsic charges and spin populations come from the DFT code's own form of intrinsic atomic orbitals, and bond orders are Wiberg–Mayer indices in similar orbitals.", "spin_orbit_coupling": "Its shift is that of self-consistent two-component PBE0, in a triple-zeta basis with spin–orbit core potentials on heavy atoms. A light degenerate radical has its first-order lowering instead, and a free F, Cl or Br atom has its hydride's shift plus that lowering (an atom's from the DFT code's built-in PBE atom)."}, "check_against_measurements": "This reaction counts as unchecked, as the check had too few cases like it. On 30 measured exchange enthalpies (nearly all the mean, per ligand, of replacing all of a centre's halides, methyls or hydrides with HF or water), ωB97M-V is off by a mean of 5 kJ/mol (11%), and passes the marks that were set beforehand.", "check_of_the_search": "Of 139 random reactions that were searched again, with 2.5 times the effort and other random starts, 0 of 263 species and 2 of 32 saddles came out over 4 kJ/mol lower. The largest fall in a barrier was 41 kJ/mol (13%). The reaction enthalpies moved by a mean of 0.1 kJ/mol (0.04%). That leaves out 1 whose repeat hadn't ended.", "products_less_reactants": {"enthalpy_at_298_K_kJ_per_mol": {"ωB97M-V": 153.5, "PBE0-D3(BJ)": 141.2, "r²SCAN-D4": 155.2, "ωB97M(2)": 160.7}, "agreement": "The 4 values agree on its sign. They span 20 kJ/mol, or 13% of ωB97M-V's.", "its_parts_kJ_per_mol": {"ωB97M-V electronic energy": 151.7, "spin–orbit shift": 0.6, "PBE0-D3(BJ) zero-point energy": 6.4, "heating to 298 K": -5.2}, "PBE0-D3(BJ)_entropy_at_298_K_J_per_mol_K": 63, "ωB97M-V_Gibbs_energy_at_1_bar_kJ_per_mol": {"298 K": 135, "500 K": 120, "700 K": 106}, "D3(BJ)_dispersion's_part_of_PBE0's_value_kJ_per_mol": 14.0}, "barrier": {"path": "One step, in the reactant's spin, in which one molecule of the co-reactant binds to the centre, and passes a hydrogen to the leaving ligand's donor atom. No other mechanism was searched, and one may be faster. Any complex of the two reactants isn't calculated here. Where a Lewis acid meets a base such as NH3 or H2O, the barrier from their complex can be higher by 100 kJ/mol or more.", "search": "It's the lowest found in 96 tries with the learned potential OrbMol-v2, refined in PBE0-D3(BJ). Only the potential's own saddle, which lies close by, was followed downhill to both sides.", "check_against_measurements": "This kind of step is unchecked, as the check had no such case. A check on 9 measured activation energies (of β-hydride elimination from alkyls of B, Al and Ga, and of the decay of SiH4, Si2H6 and GeH4) missed its marks, as only 5 gave a saddle in PBE0. With ωB97M-V added for such saddles, 9 of the same cases give one, and ωB97M-V is off by a mean of 10 kJ/mol (6.3%), and most on Si2H6, whose saddle lies under its products. Its changes between like molecules are 83% off, and too few are clear for a verdict.", "notes": ["In enthalpy the saddle lies below the separate products, so parting those takes more than this barrier."], "from_the_separate_reactants_to_the_saddle_without_tunnelling": {"enthalpy_at_298_K_kJ_per_mol": {"ωB97M-V": 98.5, "PBE0-D3(BJ)": 108.1, "r²SCAN-D4": 108.4, "ωB97M(2)": 110.8}, "agreement": "The 4 values agree on its sign. They span 12 kJ/mol, or 12% of ωB97M-V's.", "its_parts_kJ_per_mol": {"ωB97M-V electronic energy": 105.5, "spin–orbit shift": 0.2, "PBE0-D3(BJ) zero-point energy": -4.1, "heating to 298 K": -3.1}, "PBE0-D3(BJ)_entropy_at_298_K_J_per_mol_K": -139, "ωB97M-V_Gibbs_energy_at_1_bar_kJ_per_mol": {"298 K": 140, "500 K": 170, "700 K": 200}, "D3(BJ)_dispersion's_part_of_PBE0's_value_kJ_per_mol": -8.1}, "saddle_in_PBE0-D3(BJ)": {"imaginary_wavenumber_cm⁻¹": 960, "breaking": [{"bond": "O–H", "length_Å": 1.337, "order": 0.31}, {"bond": "Ru–O", "length_Å": 2.142, "order": 0.27}], "forming": [{"bond": "O–H", "length_Å": 1.132, "order": 0.47}, {"bond": "Ru–O", "length_Å": 1.957, "order": 0.6}], "moving_hydrogen's_intrinsic_charge_e": 0.4, "centre's_intrinsic_charge_e": 1.29, "atoms_Å": "Ru 0.000 0.000 0.000; F -0.293 -0.870 3.652; C -1.048 0.220 3.544; F -1.533 0.516 4.744; F -2.084 -0.081 2.748; C -0.248 1.369 2.952; O 0.362 1.040 1.837; C -0.180 2.557 3.578; C 0.597 3.663 3.057; C 0.563 4.941 3.930; F -0.698 5.367 4.072; F 1.040 4.674 5.153; F 1.280 5.914 3.402; O 1.247 3.660 2.039; H -0.707 2.677 4.512; F -1.421 -4.344 -0.265; C -2.247 -3.606 0.476; F -3.496 -3.957 0.177; F -2.029 -3.894 1.756; C -1.985 -2.117 0.217; O -0.799 -1.783 0.466; C -3.026 -1.306 -0.212; C -2.878 0.070 -0.351; C -4.112 0.929 -0.657; F -4.375 1.724 0.379; F -5.192 0.187 -0.894; F -3.890 1.690 -1.724; O -1.834 0.755 -0.214; H -3.998 -1.742 -0.366; F 1.242 -2.676 -4.334; C 0.376 -1.805 -3.822; F 0.366 -0.724 -4.600; F -0.835 -2.356 -3.855; C 0.733 -1.410 -2.382; O -0.110 -0.624 -1.883; C 1.895 -1.917 -1.807; C 2.328 -1.581 -0.534; C 3.658 -2.155 -0.025; F 4.213 -2.992 -0.900; F 3.465 -2.813 1.113; F 4.518 -1.163 0.202; O 1.779 -0.824 0.315; H 2.501 -2.589 -2.391; O 0.740 1.797 -0.233; H 0.761 1.804 1.103; H 1.335 2.090 -0.922"}}, "repeat_with_ωB97M-V's_structures": {"reaction": {"enthalpy_at_298_K_kJ_per_mol": {"ωB97M-V": 153.3, "PBE0-D3(BJ)": 142.4, "r²SCAN-D4": 157.4, "ωB97M(2)": 161.0}, "change_from_the_first_kJ_per_mol": {"ωB97M-V electronic energy": -0.6, "zero-point energy": 0.1}}}, "rates": {"method": "Transition-state theory for this one path, with no tunnelling or recrossing, for a free precursor molecule in 100 Pa of the co-reactant. It's capped where the step or its reverse would outrun the collisions of hard spheres 5 Å across. Where the two bind by over about 90 kJ/mol, most of the precursor can be held as their complex, and reacts more slowly than this. It's the forward rate alone, in the high-pressure limit, so a small molecule at a reactor's pressure can be far slower, and a surface far faster. The rates aren't checked against measurements, and an error of 10 kJ/mol changes one 8-fold at 300 °C. The methods share their entropies, whose error can be tenfold too, and isn't in the spread.", "200 °C": {"log10_of_the_rate_per_s": {"ωB97M-V": -8.3, "PBE0-D3(BJ)": -9.4, "r²SCAN-D4": -9.4, "ωB97M(2)": -9.7}, "spread_across_methods_in_powers_of_ten": 1.4, "in_ωB97M-V": {"set_by": "the saddle", "ΔH_kJ_per_mol": 99, "log10_of_the_prefactor_of_exp(−ΔH/RT)_per_s": 2.6}}, "300 °C": {"log10_of_the_rate_per_s": {"ωB97M-V": -6.4, "PBE0-D3(BJ)": -7.3, "r²SCAN-D4": -7.3, "ωB97M(2)": -7.6}, "spread_across_methods_in_powers_of_ten": 1.1, "in_ωB97M-V": {"set_by": "the saddle", "ΔH_kJ_per_mol": 100, "log10_of_the_prefactor_of_exp(−ΔH/RT)_per_s": 2.6}}, "400 °C": {"log10_of_the_rate_per_s": {"ωB97M-V": -5.1, "PBE0-D3(BJ)": -5.8, "r²SCAN-D4": -5.9, "ωB97M(2)": -6.0}, "spread_across_methods_in_powers_of_ten": 1.0, "in_ωB97M-V": {"set_by": "the saddle", "ΔH_kJ_per_mol": 100, "log10_of_the_prefactor_of_exp(−ΔH/RT)_per_s": 2.7}}}, "species": [{"species": "Ru(hfac)3", "name": "tris(hexafluoroacetylacetonato)ruthenium", "formula": "C15H3F18O6Ru", "spin": "doublet", "⟨S²⟩_in_ωB97M-V": 0.755, "spins_tried": ["doublet", "quartet", "sextet"], "starts_relaxed": {"by the learned potential": 46, "by DFT, until clearly higher": 6}, "in_PBE0-D3(BJ)": {"bonds_to_the_centre": [{"ligand": "hfac", "count": 2, "binds": "by 2 of its 2 possible donor atoms", "distances_Å": {"Ru–O": [1.987, 2.009]}, "sum_of_those_bonds'_orders": 0.9, "ligand's_intrinsic_charge_e": -0.43}, {"ligand": "hfac", "count": 1, "binds": "by 2 of its 2 possible donor atoms", "distances_Å": {"Ru–O": [1.989, 1.989]}, "sum_of_those_bonds'_orders": 0.94, "ligand's_intrinsic_charge_e": -0.43}], "angles_degrees": {"O–Ru–O": [88, 89, 90, 91, 94, 177, 178]}, "centre's_charge_e": {"intrinsic": 1.29, "Bader": 1.74}, "centre's_intrinsic_spin_population": 0.86, "dipole_moment_D": 0.22, "highest_filled_level_eV": -7.5, "orbital_gap_eV": 3.08, "zero_point_energy_kJ_per_mol": 537.7, "entropy_at_298_K_J_per_mol_K": 934, "strongest_harmonic_infrared_bands_[cm⁻¹,km/mol]": [[1204, 616], [1210, 539], [1236, 554], [1245, 1453], [1282, 1371]], "atoms_Å": "Ru 0.000 0.000 0.000; F 0.324 -0.975 4.588; C -0.553 -0.048 4.212; F -0.581 0.901 5.146; F -1.759 -0.610 4.158; C -0.177 0.506 2.833; O -0.187 -0.389 1.940; C 0.141 1.845 2.706; C 0.586 2.402 1.505; C 1.072 3.860 1.493; F 0.853 4.469 2.657; F 2.380 3.895 1.246; F 0.446 4.544 0.542; O 0.694 1.844 0.391; H 0.108 2.469 3.583; F -4.259 1.436 1.120; C -4.156 0.891 -0.091; F -5.244 0.154 -0.306; F -4.134 1.871 -0.990; C -2.867 0.064 -0.180; O -1.838 0.761 0.022; C -2.953 -1.295 -0.454; C -1.847 -2.132 -0.545; C -2.059 -3.618 -0.865; F -1.430 -3.929 -1.998; F -3.347 -3.924 -1.011; F -1.561 -4.371 0.110; O -0.630 -1.843 -0.402; H -3.929 -1.724 -0.603; F 1.578 -0.463 -4.993; C 0.675 0.102 -4.194; F 0.666 1.410 -4.436; F -0.522 -0.390 -4.510; C 0.968 -0.159 -2.711; O 0.089 0.347 -1.955; C 2.106 -0.859 -2.360; C 2.491 -1.052 -1.032; C 3.852 -1.700 -0.736; F 4.445 -2.148 -1.842; F 3.703 -2.723 0.098; F 4.660 -0.807 -0.165; O 1.877 -0.717 0.004; H 2.757 -1.213 -3.142"}}, {"species": "H2O", "name": "water", "formula": "H2O", "smiles": "O", "spin": "singlet"}, {"species": "Ru(OH)(hfac)2", "name": "bis(hexafluoroacetylacetonato)(hydroxo)ruthenium", "formula": "C10H3F12O5Ru", "spin": "doublet", "⟨S²⟩_in_ωB97M-V": 0.755, "spins_tried": ["doublet", "quartet", "sextet"], "starts_relaxed": {"by the learned potential": 74, "by DFT, until clearly higher": 7}, "in_PBE0-D3(BJ)": {"bonds_to_the_centre": [{"ligand": "OH", "count": 1, "distances_Å": {"Ru–O": 1.859}, "bond_order": 1.05, "relaxed_force_constant_N_per_m": 409, "ligand's_intrinsic_charge_e": -0.28}, {"ligand": "hfac", "count": 2, "binds": "by 2 of its 2 possible donor atoms", "distances_Å": {"Ru–O": [1.998, 1.999]}, "sum_of_those_bonds'_orders": 0.89, "ligand's_intrinsic_charge_e": -0.48}], "angles_degrees": {"O–Ru–O": [87, 92, 93, 174]}, "centre's_charge_e": {"intrinsic": 1.24, "Bader": 1.62}, "centre's_intrinsic_spin_population": 0.81, "dipole_moment_D": 1.16, "highest_filled_level_eV": -7.38, "orbital_gap_eV": 3.77, "zero_point_energy_kJ_per_mol": 395.8, "entropy_at_298_K_J_per_mol_K": 739, "strongest_harmonic_infrared_bands_[cm⁻¹,km/mol]": [[1207, 946], [1241, 957], [1284, 913], [1504, 342], [1644, 402]], "atoms_Å": "Ru 0.000 0.000 0.000; O 0.324 -0.956 -1.561; H -0.513 -1.313 -1.884; F 3.272 -1.391 3.056; C 2.923 -2.275 2.121; F 2.908 -3.484 2.682; F 3.855 -2.271 1.174; C 1.559 -1.892 1.530; O 1.584 -0.786 0.932; C 0.476 -2.743 1.730; C -0.818 -2.425 1.342; C -1.961 -3.384 1.699; F -2.590 -3.775 0.592; F -2.842 -2.770 2.485; F -1.528 -4.473 2.333; O -1.224 -1.402 0.725; H 0.641 -3.667 2.257; F 2.308 4.065 -0.477; C 1.935 3.452 -1.601; F 2.990 2.822 -2.104; F 1.556 4.386 -2.473; C 0.810 2.454 -1.295; O 1.189 1.507 -0.559; C -0.464 2.700 -1.799; C -1.570 1.929 -1.472; C -2.951 2.350 -1.989; F -3.503 1.356 -2.681; F -3.752 2.638 -0.964; F -2.892 3.420 -2.779; O -1.620 0.891 -0.756; H -0.607 3.562 -2.429"}}, {"species": "Hhfac", "name": "hexafluoroacetylacetone (enol)", "formula": "C5H2F6O2", "smiles": "O=C(/C=C(\\O)C(F)(F)F)C(F)(F)F", "spin": "singlet"}], "run_times": ["search over shapes, conformers and spins, with the learned potential OrbMol-v2, 4 runs (3 to 43 atoms): 13 to 489 s each on 4 vCPUs (AMD EPYC, Intel Xeon).", "PBE0-D3(BJ) relaxations and vibrations, in the DFT code (43 atoms): 5,140 s on 32 vCPUs (AMD EPYC).", "single points in four functionals, with PBE0's charges and bond orders, in the DFT code, 3 runs (43 to 46 atoms): 1,177 to 2,260 s each on 32 vCPUs (AMD EPYC, Intel Xeon).", "PBE0-D3(BJ) relaxations and vibrations, in the DFT code (3 atoms): 7 s on 4 vCPUs (AMD EPYC).", "single points in four functionals, with PBE0's charges and bond orders, in the DFT code, 2 runs (3 atoms): 9 to 13 s each on 4 vCPUs (AMD EPYC).", "PBE0-D3(BJ) relaxations and vibrations, in the DFT code (31 atoms): 5,472 s on 16 vCPUs (AMD EPYC).", "single points in four functionals, with PBE0's charges and bond orders, in the DFT code, 2 runs (31 atoms): 759 to 935 s each on 16 vCPUs (AMD EPYC).", "PBE0-D3(BJ) relaxations and vibrations, in the DFT code (15 atoms): 81 s on 8 vCPUs (AMD EPYC).", "single points in four functionals, with PBE0's charges and bond orders, in the DFT code, 2 runs (15 atoms): 58 to 77 s each on 8 vCPUs (AMD EPYC).", "PBE0 single points without and with spin–orbit coupling, in the DFT code, 2 runs (43 to 46 atoms): 419 to 1,390 s each on 32 vCPUs (AMD EPYC, Intel Xeon).", "PBE0 single points without and with spin–orbit coupling, in the DFT code (3 atoms): 3 s on 4 vCPUs (AMD EPYC).", "PBE0 single points without and with spin–orbit coupling, in the DFT code (31 atoms): 500 s on 16 vCPUs (AMD EPYC).", "PBE0 single points without and with spin–orbit coupling, in the DFT code (15 atoms): 8 s on 8 vCPUs (AMD EPYC).", "search for the saddle point, with the learned potential OrbMol-v2, 2 runs (46 atoms): 1,766 to 3,190 s each on 4 vCPUs (AMD EPYC).", "PBE0-D3(BJ) saddle search and vibrations, in the DFT code (46 atoms): 1,942 s on 32 vCPUs (Intel Xeon).", "ωB97M-V relaxation and vibrations, in the DFT code, 2 runs (31 to 43 atoms): 1,995 to 5,662 s each on 32 vCPUs (AMD EPYC, Intel Xeon).", "ωB97M-V relaxation and vibrations, in the DFT code (3 atoms): 12 s on 4 vCPUs (AMD EPYC).", "ωB97M-V relaxation and vibrations, in the DFT code (15 atoms): 109 s on 16 vCPUs (AMD EPYC)."]}